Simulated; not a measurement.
{"formula": "SiC", "crystal": "4H-SiC", "space_group": "P6_3mc", "property": "how much a point defect lowers the lattice thermal conductivity", "of": {"defect": "O between the atoms", "charge": 0, "unpaired_electrons": 0, "masses_amu": {"O": 16.0}, "1e20_per_cm3_as_percent_of_the_atoms": 0.1}, "series": ["Defects between the atoms in 4H-SiC, at a charge of 0, as scatterers of heat", "O between the atoms in 4H-SiC, at each charge, as a scatterer of heat", "O between the atoms in different crystals, at a charge of 0, as a scatterer of heat"], "method": {"programs": "VASP 6.6.1 for the forces, phono3py 4.13 for three-phonon scattering and the Boltzmann equation, FourPhonon 1.3 for four-phonon scattering, and our own scripts for the sum over the three lowest branches, isotope scattering (by Tamura's formula), relaxations, force constants and T-matrix", "steps": ["The defect's spin and starting structure were taken from a separate search of ours in VASP, among several structures. By that search's energies in r²SCAN, set against HSE06's band edges, this is its stable charge for Fermi levels from 0.63 to 2.48 eV above the valence-band top, in a gap of 3.14 eV.", "It was relaxed in r²SCAN in supercells of 72 and 256 sites, and from r²SCAN's structure in HSE06 and in PBEsol in 72, each at that method's own lattice constants. Since one k-point can distort a defect in the small supercell, r²SCAN relaxed it there with 3 symmetric ones, and the force that one alone then leaves was taken out of the other two methods' relaxations. Its distances and stretching constants are given for the large supercell in r²SCAN, and for the small one in the other two.", "In each of those, force constants were calculated for the guest and its first neighbours, and for any far-moved or spin-bearing atoms and their neighbours, by moves of ±0.02 Å, with symmetry used for equivalent atoms. HSE06 and PBEsol take the change from the small supercell to the large one from r²SCAN. Further out, to about 8 Å, the change in the force constants comes from the defect's strain and the pure crystal's third-order constants.", "Each phonon's rate of scattering is the T-matrix's, which holds to all orders for one defect in an endless crystal (after Mingo and others, 2010). It's averaged over the defect's orientations, multiplied by the concentration, and added to the phonon's other rates. A rate that is given for a frequency is a weighted mean over the phonons within about 12% of it, each scaled to it as the fourth power (or within about 20% and as the square, for the pure crystal's). So near a sharp resonance it can be far from the rate at that very frequency. Mass and bonds interfere, so their separate parts don't add up to the whole. A resonance here is a frequency at which one scattering channel's phase shift rises through an odd multiple of π/2, where that channel scatters as strongly as it can. It may be sharp or very broad, and is counted only if the shift goes on by at least 0.1π before it falls back. The shifts are found with the crystal's spectrum smoothed over about 0.2% of its highest frequency, so a resonance that needs a sharper feature of that spectrum, such as a flat band's edge, isn't counted. In 200 tests on coarser grids of frequencies and wavevectors, 96% gave the same result within 3%. In the others the lowest resonance moved by up to 60%, or was found on only one grid.", "The pure crystal was relaxed in each method, at 0 K and with no thermal expansion. HSE06's was relaxed in r²SCAN with the hybrid's change in the forces and stress added, as found in a supercell of 72 atoms.", "Its harmonic force constants come from moving each atom by ±0.02 Å, in r²SCAN in a supercell of 256 atoms. HSE06's and PBEsol's are those, plus the method's own difference from r²SCAN in 72 atoms. Each supercell has one k-point, away from Γ, and a cutoff of 420 eV. The dipoles' long-range part has VASP's Born charges in PBEsol, and the electronic permittivity in r²SCAN from our DFT code. It's multiplied by 1.02 in HSE06 and 0.92 in PBEsol, as fitted to their distant force constants.", "Its third- and fourth-order constants were fitted to the forces in small, randomly shaken supercells, in r²SCAN and in PBEsol. HSE06 has no fit of its own. It takes r²SCAN's, with the third order multiplied by 1.03, the ratio of the two methods' cubic forces in one shaken supercell.", "The conductivity is the lattice's alone, with three-phonon, four-phonon and natural isotope scattering, and is a mean over directions unless one is named. Relaxation times were summed over a mesh of 3,703 wavevectors, except in the three lowest branches, which our own script summed over 6,000 distinct ones that crowd towards Γ. There the three- and four-phonon rates are interpolated, with the three-phonon ones near Γ calculated on meshes two and four times as fine. For longer waves than were calculated, both are taken to fall as the square of the frequency. What the full solution of the Boltzmann equation adds to the relaxation times' result was taken from a mesh of 1,125 wavevectors, and the tunnelling between branches was added."], "known_error": "This method missed our pass mark against measurements at 300 K. For 11 impurities that give few free carriers, r²SCAN's added thermal resistivity is typically off by a factor of 1.6, either way, where the mark was 1.5. The worst three are off by 2.5 to 3, and the conductivity itself typically by 22%. Of 21 pairs of their samples that differ clearly, 15 are in the right order. A twelfth impurity gave no result. No interstitial is in that check. The change in the force constants is cut off beyond the nearest atoms, in every method alike. Against r²SCAN's own forces for a frozen sound wave, on ten dopants, that put the bonds' part of the scattering off by about 10% in the middle of the acoustic band, and by a typical factor of 1.5 (2.7 at worst) at the lowest frequencies tested, either way. Against published calculations of 12 defects, r²SCAN's added resistivity is within 40% for nine. For three shallow dopants it's about two to four times smaller than theirs, which we haven't explained."}, "results": {"r²SCAN": {"mean_conductivity_at_300_K_W_per_m_K": {"pure": 412, "1e17 per cm³": 412, "1e18 per cm³": 408, "1e19 per cm³": 379, "1e20 per cm³": 263, "1e21 per cm³": 113}, "defects_per_cm3_that_lower_it_by": {"a tenth": 1.3e+19, "half": 2.2e+20}, "with_1e20_defects_per_cm3": {"fall_at_300_K_percent": 36, "added_thermal_resistivity_at_300_K_m_K_per_kW": 1.4, "conductivity_at_300_K_with_part_of_the_scattering_W_per_m_K": {"the change of the bonds alone, as if the guest had no mass": 264}, "other_conductivities_W_per_m_K": {"across c, at 300 K": {"pure": 438, "with_defects": 273}, "along c, at 300 K": {"pure": 360, "with_defects": 243}, "at 200 K": {"pure": 898, "with_defects": 464}, "at 400 K": {"pure": 260, "with_defects": 184}, "at 600 K": {"pure": 150, "with_defects": 118}, "with boundaries that limit free paths to 20 nm, at 300 K": {"pure": 32.1, "with_defects": 27.3}, "with boundaries that limit free paths to 100 nm, at 300 K": {"pure": 93.8, "with_defects": 65.3}, "with boundaries that limit free paths to 1000 nm, at 300 K": {"pure": 233, "with_defects": 139}}, "below_which_half_of_the_heat_is_carried_by_relaxation_times_at_300_K": {"frequency_THz": {"pure": 5.1}, "free_path_nm": {"pure": 700}}, "mean_scattering_rates_of_phonons_at_300_K_per_ns": {"2 THz": {"by_the_defects": 0.2, "by_their_bonds_alone": 0.049, "in_the_pure_crystal": 1.9}, "3 THz": {"by_the_defects": 2.7, "by_their_bonds_alone": 0.33, "in_the_pure_crystal": 6.6}, "4 THz": {"by_the_defects": 1.9, "by_their_bonds_alone": 1.8, "in_the_pure_crystal": 6.6}, "6 THz": {"by_the_defects": 19, "by_their_bonds_alone": 110, "in_the_pure_crystal": 22}, "8 THz": {"by_the_defects": 81, "by_their_bonds_alone": 96, "in_the_pure_crystal": 30}, "12 THz": {"by_the_defects": 62, "by_their_bonds_alone": 59, "in_the_pure_crystal": 100}}}, "the_guest's_neighbours": [{"to": "1 C", "distance_Å": 1.41, "stretching_constant_eV_per_Å2": 27.4}, {"to": "1 Si", "distance_Å": 1.58, "stretching_constant_eV_per_Å2": 32.2}, {"to": "1 Si", "distance_Å": 2.28, "stretching_constant_eV_per_Å2": 1.3}, {"to": "1 Si", "distance_Å": 2.31, "stretching_constant_eV_per_Å2": -2.0}, {"to": "1 Si", "distance_Å": 2.32, "stretching_constant_eV_per_Å2": 1.7}, {"to": "1 C", "distance_Å": 2.32, "stretching_constant_eV_per_Å2": 7.4}], "principal_stiffnesses_against_moving_that_atom_alone_eV_per_Å2": {"O": [1.6, 12.9, 71.6]}}, "HSE06": {"no_result": "Its distortion in HSE06 is much like r²SCAN's, but turned or mirrored. So the force constants that HSE06 takes from r²SCAN don't fit its own, and no values are given."}, "PBEsol": {"no_result": "Relaxed in PBEsol with one k-point, it left r²SCAN's structure, so it was relaxed again with 3 symmetric ones. Its force constants, which have one k-point, then leave a distortion unstable, along which it gains under 1 meV with the symmetric ones. So that is probably the single k-point's doing, and no harmonic scattering rates can be given."}}, "structure": {"host": {"cell_in_Å": {"r²SCAN": {"a": 3.076, "c": 10.071}, "HSE06": {"a": 3.069, "c": 10.048}, "PBEsol": {"a": 3.079, "c": 10.08}}, "sites_in_r²SCAN": [["Si", "2a", 0.0, 0.0, 0.0], ["Si", "2b", 0.3333, 0.6667, 0.25], ["C", "2a", 0.0, 0.0, 0.1874], ["C", "2b", 0.3333, 0.6667, 0.4381]], "starting_structure": "a calculated one from the Alexandria database"}, "the_guest's_place_in_r²SCAN_as_fractions_of_the_cell": [0.122, 0.226, 0.267], "nearby_atoms_in_r²SCAN_in_Å_from_the_guest_with_x_along_a_and_y_in_the_plane_of_a_and_b": [["O", 0.0, 0.0, 0.0], ["C", -0.03, -1.04, -0.95], ["Si", -0.03, 1.58, 0.01], ["Si", 1.56, -1.65, -0.21], ["Si", -0.03, -0.53, 2.25], ["C", -0.03, 1.37, 1.87], ["Si", -1.62, -1.65, -0.21], ["C", 1.51, -1.5, 1.69], ["C", 1.52, 2.14, -0.79], ["C", -1.56, -1.49, 1.69], ["C", -1.58, 2.13, -0.79], ["Si", -0.03, -0.67, -2.76], ["C", 3.02, -0.62, -0.8], ["Si", 3.02, 1.17, -0.15], ["C", -3.08, -0.61, -0.8], ["Si", -3.08, 1.17, -0.15]]}, "notes": {"on all the methods": ["These values are for this defect alone, spread at random, with no clusters or precipitates. The higher concentrations may be far more than the crystal can dissolve.", "Spin–orbit coupling is left out.", "In r²SCAN, the added resistivity at 1e20 per cm³ changes by 2.5% without the finest mesh of wavevectors, by relaxation times.", "In the small supercell, one k-point leaves a force of up to 0.13 eV/Å in r²SCAN on the structure that was relaxed with several. So the defect feels its periodic images strongly there, and the other methods' differences from r²SCAN are less sure.", "In the small supercell, r²SCAN's relaxation had first stopped on a saddle point, as its force constants showed. Pushed off that and relaxed again, it ended 0.003 eV lower, and that is the structure used.", "The pure crystal's own force constants and scattering rates were calculated once beforehand, in 392 core-hours, which the runs below leave out."], "on r²SCAN": ["The guest is held so loosely that it would move by 0.23 Å (root mean square) along its softest direction at 300 K, against 0.04 Å in the pure crystal. Harmonic force constants describe that poorly, so these values are rough.", "So only the large supercell's force constants are used."]}, "run_times": ["r²SCAN relaxation in VASP, 10 runs (73 to 257 atoms): 65 to 2,887 s each on 32 vCPUs (AMD EPYC, Intel Xeon).", "r²SCAN relaxation in VASP, 3 runs (73 atoms): 56 to 94 s each on 16 vCPUs (AMD EPYC).", "r²SCAN force constants in VASP, 4 runs (73 atoms): 696 to 2,381 s each on 16 vCPUs (AMD EPYC).", "the change in the force constants, and the supercell's stability, 6 runs: 2 s each on 4 vCPUs (AMD EPYC, Intel Xeon).", "r²SCAN force constants in VASP, 10 runs (257 atoms): 1,718 to 3,973 s each on 32 vCPUs (AMD EPYC, Intel Xeon).", "the T-matrix, and the Boltzmann equation in phono3py: 235 s on 16 vCPUs (Intel Xeon).", "the scattering's phase shifts, for any resonances: 85 s on 16 vCPUs (Intel Xeon).", "HSE06 relaxation in VASP, 4 runs (73 atoms): 133 to 1,594 s each on 16 vCPUs (AMD EPYC, Intel Xeon).", "HSE06 force constants in VASP, 2 runs (73 atoms): 1,444 to 2,462 s each on 16 vCPUs (AMD EPYC, Intel Xeon).", "PBEsol relaxation in VASP, 4 runs (73 atoms): 39 to 305 s each on 16 vCPUs (AMD EPYC, Intel Xeon).", "PBEsol force constants in VASP, 2 runs (73 atoms): 686 to 1,002 s each on 16 vCPUs (AMD EPYC).", "PBEsol relaxation in VASP, 4 runs (73 atoms): 211 to 1,476 s each on 32 vCPUs (AMD EPYC, Intel Xeon)."]}